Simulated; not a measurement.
{"material": "amorphous Si oxynitride with 20% N", "nominal_atomic_percent": {"N": 12.9, "O": 51.61, "Si": 35.48}, "how_its_cells_were_made": "The learned potential PET-MAD-S 1.6 cooled 6 melts of about 99 atoms (starting temperature 4000 to 4400 K) at 87 to 96 K/ps, with its pressure corrected to DFT's, to 45% of their starting temperature, and then to 300 K in a few ps. VASP, in r²SCAN+rVV10 without spin, then relaxed each glass's atoms and volume at 0 K. Springs kept the hot anions from pairing. So fast a quench leaves more disorder than a real glass has, and the composition may really crystallise or unmix.", "cells": 6, "density": {"method": "The volume that VASP's r²SCAN+rVV10 gave after the learned potential's quench.", "known_error": "It was 4% from the measured density (root mean square) in 45 oxide glasses and dense films.", "g_per_cm3": 2.51}, "thermal_conductivity": {"method": "Calculated by the harmonic theory of Allen and Feldman, in r²SCAN+rVV10 without spin, by our plane-wave PAW DFT code. That relaxed each cell's atoms again at its volume, to 0.003 eV/Å, and found its force constants by perturbation theory, at 500 eV and Γ. They were interpolated to 4×4×4 wavevectors, with the long-ranged forces of the Born charges. A mode's diffusivity sums its couplings to the others by the heat flux, and we gave that sum's delta function a Gaussian's standard deviation of 1.5 to 1.7 meV, which is four spacings of the lower half of the modes. The modes have Bose–Einstein statistics, and the structure is frozen at every temperature. Anharmonicity, the long free paths of sound waves, any electrons' heat and a film's interfaces are left out.", "known_error": "It usually reads low, and it failed its check on films. For about 55 bulk oxide glasses at room temperature, it gave a median 0.8 of the measured value, and 0.65 to 1.1 for eight in ten. About a quarter of those were measured as diffusivities, which we multiplied by our own heat capacities. For 19 oxide and nitride films the median was 0.8 too, but that range was 0.5 to 1.6, and it predicted the changes between one laboratory's films no better than assuming none. In–Zn and In–Ga–Zn oxides read 0.45 to 0.75, and no oxide of Hf or Zr could be checked. Other temperatures are nearly unchecked, and the cold values can be much lower still, as Si₃N₄'s was at 100 K.", "numerical_tests": "In tests on three to fourteen oxide cells each, other k-points, a higher cutoff or HSE06 moved the value at 300 K by under 2%. Twice the atoms moved Al₂O₃'s by 2%, and SiO₂'s by −1 ± 8%. VASP's force constants, with our own sum, agreed within 3% in two cells.", "cautions": ["Some of these results are doubtful; see the notes after them."], "at_300_k_w_per_m_k": 0.987, "its_standard_error_over_the_cells": 0.03, "by_cell_at_300_k_w_per_m_k": {"1": 0.943, "2": 0.92, "3": 1.06, "4": 0.914, "5": 0.978, "6": 1.1}, "thermal_diffusivity_at_300_k_mm2_per_s": 0.545, "by_temperature_w_per_m_k": {"100 K": 0.438, "150 K": 0.642, "200 K": 0.791, "250 K": 0.902, "300 K": 0.987, "400 K": 1.1, "500 K": 1.18, "600 K": 1.23}, "notes_on_the_results": {"cautions": ["In cell 5, the Bragg reflections are near or over our limit for a glass, so there may be some crystalline order."]}}, "minimum_thermal_conductivity": {"method": "Cahill and Pohl's formula, for comparison, with the speeds of sound from Voigt's averages of VASP's r²SCAN+rVV10 elastic constants. For those a learned potential proposed how the ions follow a strain.", "known_error": "For about 75 oxides and nitrides, the value at 300 K was a median 1.0 times the measured one, and 0.7 to 1.6 for eight in ten. Such cells' Young's moduli average about a fifth under the measured ones, so the speeds are probably a tenth low.", "longitudinal_and_transverse_speeds_km_per_s": [6.95, 4.12], "at_300_k_w_per_m_k": 1.2, "at_high_temperature_w_per_m_k": 1.5}, "thermodynamics": {"method": "Our harmonic sums over the same r²SCAN+rVV10 modes of our DFT code, at constant volume.", "known_error": "They weren't checked against measurements. They leave out anharmonicity, expansion, the glass transition and the configurational entropy.", "heat_capacity_j_per_g_k": {"100 K": 0.23, "150 K": 0.382, "200 K": 0.513, "250 K": 0.626, "300 K": 0.721, "400 K": 0.868, "500 K": 0.967, "600 K": 1.03}, "vibrational_entropy_at_300_k_j_per_k_and_mole_of_atoms": 12.7, "zero_point_energy_mev_per_atom": 106.0}, "vibrations": {"method": "Our sums over the same harmonic r²SCAN+rVV10 modes and Allen–Feldman diffusivities of our DFT code, with the cells pooled. A participation ratio is 1 where all atoms share a mode's energy equally.", "known_error": "They weren't checked against measurements. In four cells of various glasses, VASP's wavenumbers agreed within about 5 cm⁻¹ (root mean square). So small a cell describes the lowest band poorly, and overstates a localised mode's participation ratio.", "columns": ["per cent of the modes", "their mean diffusivity in mm²/s", "per cent of the conductivity at 300 K", "their mean participation ratio at Γ", "per cent of the infrared intensity at Γ, by the Born charges of every cell"], "by_wavenumber_per_cm": {"0 to 100": [3.8, 1.07, 12.6, 0.43, 0.0], "100 to 200": [10.6, 0.797, 25.6, 0.49, 0.2], "200 to 300": [12.0, 0.642, 21.7, 0.48, 0.9], "300 to 400": [13.3, 0.513, 17.3, 0.49, 4.0], "400 to 500": [11.7, 0.374, 9.6, 0.46, 8.6], "500 to 600": [5.8, 0.344, 3.7, 0.41, 3.5], "600 to 700": [5.9, 0.36, 3.2, 0.36, 3.0], "700 to 800": [8.2, 0.298, 2.9, 0.32, 7.8], "800 to 900": [6.9, 0.178, 1.2, 0.24, 10.8], "900 to 1000": [5.5, 0.129, 0.5, 0.12, 20.6], "1000 to 1100": [7.3, 0.216, 0.8, 0.19, 23.4], "1100 to 1200": [6.2, 0.28, 0.7, 0.19, 12.7], "1200 to 1300": [2.5, 0.216, 0.2, 0.09, 3.8], "1300 to 1400": [0.2, 0.086, 0.0, 0.02, 0.5]}}, "dielectric_response": {"method": "Perturbation theory in r²SCAN+rVV10 by our DFT code, on a shifted 2×2×2 mesh, with the ions' part from the harmonic modes at Γ. One soft mode can dominate that part in a cell, so these are medians over every cell.", "known_error": "These weren't themselves checked against measurements. In 356 oxide cells both constants were a median 2% above those of a method in VASP, whose static constant erred by about 25% against measured oxides. That one was 1.6 to 1.8 times too high for five of nine films with much La or Zr, and only 0.4 to 0.6 of the four highest measured constants, those of Nb₂O₅, SrTa₂O₆, LaLuO₃ and a bismuth borate.", "electronic_dielectric_constant": 2.59, "static_dielectric_constant": 4.91, "mean_born_charges_e": {"N": -2.0, "O": -1.69, "Si": 3.19}}, "run_times": ["r²SCAN+rVV10 relaxation, perturbation theory with a field and Allen–Feldman sums in our DFT code, 6 runs (96 to 104 atoms): 310 to 502 s each on 16 vCPUs (AMD EPYC)."]}